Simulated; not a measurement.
{"material": "amorphous Co₈₁Nb₁₄Al₅", "nominal_atomic_percent": {"Al": 5.0, "Co": 81.0, "Nb": 14.0}, "how_its_cells_were_made": "The learned potential PET-OMat-S 1.0 cooled 4 melts of about 100 atoms (starting temperature 1900 to 2000 K) at 21 to 200 K/ps, with its pressure corrected to DFT's, to 45% of their starting temperature, and then to 300 K in a few ps. VASP, in r²SCAN at one k-point, with collinear spin from a ferromagnetic start, then relaxed each glass's atoms and volume at 0 K. So fast a quench leaves more disorder than a real glass has, and the composition may really crystallise or unmix.", "cell": "Number 2 of 3. One cell's values scatter about the glass's.", "atoms_in_the_cell": {"Al": 5, "Co": 81, "Nb": 14}, "structure": {"method": "A learned potential's quench, relaxed in r²SCAN by VASP.", "cubic_cell_side_angstrom": 10.655, "positions_angstrom": {"Al": [[0.59, 9.01, 2.32], [3.85, 3.45, 1.17], [1.76, 7.1, 0.44], [3.98, 8.54, 9.89], [9.48, 6.0, 3.98]], "Co": [[3.72, 6.58, 3.71], [5.19, 2.26, 7.68], [10.17, 1.83, 2.96], [8.28, 1.15, 4.67], [3.68, 7.76, 1.73], [0.21, 4.51, 5.58], [3.52, 3.06, 5.67], [5.33, 1.67, 2.44], [0.42, 4.93, 0.62], [4.31, 9.82, 5.35], [9.92, 8.84, 7.0], [10.02, 2.23, 6.02], [9.48, 1.16, 9.7], [6.84, 5.36, 0.07], [10.45, 6.59, 6.54], [6.75, 2.95, 3.95], [7.91, 1.82, 2.24], [4.08, 5.45, 5.7], [4.61, 4.08, 3.61], [2.04, 5.44, 6.95], [4.16, 6.16, 10.49], [1.07, 0.95, 0.26], [0.16, 5.2, 8.46], [3.92, 10.5, 3.09], [7.69, 9.0, 1.36], [1.14, 2.57, 4.45], [6.52, 9.4, 9.65], [10.34, 8.21, 4.53], [8.95, 0.44, 7.2], [7.3, 1.27, 8.71], [7.62, 0.46, 0.48], [0.79, 9.15, 10.36], [7.57, 8.43, 7.65], [5.87, 7.68, 0.61], [3.29, 1.11, 1.13], [7.94, 7.34, 10.08], [3.7, 7.69, 5.89], [1.52, 0.55, 2.77], [2.58, 0.7, 5.06], [9.0, 3.45, 4.29], [7.47, 2.42, 6.39], [2.62, 9.63, 1.18], [9.22, 10.14, 3.19], [4.21, 4.39, 7.79], [9.92, 2.62, 0.79], [5.24, 9.95, 1.15], [8.56, 6.24, 8.1], [7.69, 2.94, 10.45], [5.77, 3.88, 5.9], [1.13, 6.68, 2.89], [4.9, 0.05, 8.68], [5.56, 8.07, 3.03], [3.16, 2.27, 9.36], [3.1, 9.31, 7.63], [1.55, 2.85, 1.62], [1.63, 6.76, 5.09], [8.04, 8.12, 3.6], [8.36, 9.51, 5.45], [3.18, 2.23, 3.34], [5.11, 5.73, 1.92], [0.73, 2.91, 9.67], [6.2, 8.25, 5.33], [3.34, 0.96, 7.18], [6.1, 6.28, 6.73], [2.64, 5.29, 1.9], [9.85, 0.01, 1.12], [1.5, 8.9, 6.1], [2.81, 10.62, 9.64], [5.25, 8.54, 7.55], [9.1, 5.0, 10.07], [5.11, 1.53, 4.97], [8.3, 7.16, 5.83], [2.29, 4.61, 4.26], [3.71, 6.74, 8.07], [6.22, 3.67, 1.66], [2.51, 8.78, 3.9], [7.44, 6.62, 1.98], [5.92, 6.77, 9.01], [5.11, 4.01, 9.93], [8.35, 4.78, 6.11], [0.33, 4.37, 2.92]], "Nb": [[0.12, 0.08, 5.11], [6.57, 10.36, 3.5], [1.25, 7.75, 8.44], [2.38, 4.74, 9.61], [9.72, 7.11, 1.14], [8.56, 4.33, 1.93], [9.25, 9.38, 9.5], [6.6, 5.73, 4.2], [6.88, 4.23, 8.28], [0.79, 0.38, 8.18], [5.47, 1.62, 10.49], [1.58, 2.95, 7.17], [6.43, 0.04, 6.63], [9.39, 3.05, 8.18]]}}, "density": {"method": "The volume that VASP's r²SCAN gave after the learned potential's quench.", "known_error": "Against 31 measured amorphous metals it was 3% high on average, and its root-mean-square error in a change was 9%.", "g_per_cm3": 8.52}}